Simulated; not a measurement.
{"formula": "Y3Au4Ga2", "space_group": "C2/m", "property": "electric field gradients and quadrupole couplings", "method": {"name": "r²SCAN", "program": "dft", "known_error": "These runs use's own PAW data, which differ from the ground state's."}, "notes": ["The gradients are for atoms at rest. Vzz is the tensor's principal value of largest size. A coupling is the size of eQVzz/h, for the isotope's tabulated quadrupole moment Q (Stone, IAEA, INDC(NDS)-0833, 2021). A site's number counts its element's sites in the structure's order.", "Spin–orbit coupling is left out, which can move the gradients at and beside Au. In our tests it moved some heavy elements' by next to nothing, and Bi's in Bi₂Se₃ by over half."], "caution": "Some of these results are doubtful; see the notes after them.", "structure": {"cell": {"a": 10.605, "b": 4.539, "c": 8.642, "beta": 114.95}, "sites": [["Y", "2a", 0, 0, 0], ["Y", "4i", 0.3488, 0, 0.3174], ["Au", "4i", 0.0799, 0, 0.4023], ["Au", "4i", 0.2834, 0, 0.9327], ["Ga", "4i", 0.3592, 0, 0.6879]], "relaxed_in": "r²SCAN", "starting_structure": "a calculated one from the Alexandria database"}, "values": {"sites": {"Y1": {"Vzz_1e21_V_per_m2": -2.76, "asymmetry": 0.02}, "Y2": {"Vzz_1e21_V_per_m2": 1.79, "asymmetry": 0.24}, "Au1": {"Vzz_1e21_V_per_m2": 30.1, "asymmetry": 0.21, "Vzz_axis": "at 89° to its shortest bond (to Ga)", "isotope": "197Au", "quadrupole_coupling_size_MHz": 398, "highest_NQR_line_MHz": 200}, "Au2": {"Vzz_1e21_V_per_m2": 45.9, "asymmetry": 0.18, "Vzz_axis": "at 86° to its shortest bond (to Ga)", "isotope": "197Au", "quadrupole_coupling_size_MHz": 607, "highest_NQR_line_MHz": 305}, "Ga": {"Vzz_1e21_V_per_m2": 11.5, "asymmetry": 0.2, "isotope": "69Ga", "quadrupole_coupling_size_MHz": 47.4, "highest_NQR_line_MHz": 23.8}}}, "ground_state": {"method": "r²SCAN", "program": "dft", "energy_above_hull_meV_per_atom": 30, "magnetic_order": "none"}, "notes_on_the_results": {"notes": ["By Löwdin's projections in the DFT code, Au1's d orbitals hold 9.56 electrons, and dxy + dx²−y² − (dxz + dyz)/2 − dz² is −0.04, with z along the axis of Vzz; Au2's d orbitals hold 9.59 electrons, and dxy + dx²−y² − (dxz + dyz)/2 − dz² is −0.04, with z along the axis of Vzz. These counts move charge from anions to cations, so they compare only between sites with like neighbours, and to about 0.03 electron. A positive imbalance makes Vzz more positive, but uneven p orbitals, which aren't counted, often outweigh it.", "The gradient at Au1 and Au2 is less sure than the known error says. Those of linear gold(I) were 11 to 38% too small, and those of square-planar gold(III) up to 1.9 mm/s off, most of all where the measured one is near zero.", "At Y1, Y2 and Ga, a coarser mesh of k-points may change the gradient by up to a quarter, or by 0.04 × 10²¹ V/m² where it is small."]}, "run_times": {"this_property": ["r²SCAN single point with electric field gradients (9 atoms, 2,268 k-points): 82 s on 16 vCPUs (Intel Xeon).", "r²SCAN single point with electric field gradients on a coarser k-mesh as a check (9 atoms, 960 k-points): 66 s on 4 vCPUs (Intel Xeon).", "r²SCAN single point (9 atoms, 480 k-points): 17 s on 16 vCPUs (AMD EPYC).", "Together these used 31 vCPU-minutes."]}}